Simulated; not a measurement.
{"material": "amorphous Ti₀.₈Hf₀.₂O₁.₂₂N₀.₅₂ on GaN", "family": "amorphous insulators on GaN and silicon carbide", "design": {"channel": "GaN", "host": "Ti", "guest": "Hf", "share": 0.2, "nitrogen": 0.3}, "what": "one cell of amorphous Ti₀.₈Hf₀.₂O₁.₂₂N₀.₅₂", "formula": "Hf8Ti31N20O48", "method": "Quenched from the melt with the learned potential PET-MAD, which also gave the vibrations, and relaxed with its cell in r²SCAN (our DFT code). The gap with vibrations is from one snapshot, so its difference from the gap at rest is noisy. A gap is at Γ. It passes over one filled level for every 20 anions, and up to as many empty ones that are spread over fewer than ten atoms. Our DFT code is version 0.2.0, and VASP is version 6.6.1, in our patched build r10. PET-MAD gives forces in two ways, as the gradient of its energy and by a quicker direct prediction, which needn't agree with it. This cell was quenched with the gradient, and the glasses in the method's own check against measurements with the direct forces. The optical permittivity is from r²SCAN in VASP.", "check_against_measurements": {"summary": "Barriers for holes were compared with 18 photoemission values from three groups, mostly of simple oxides on GaN. A change of insulator within one group's values was 0.63 eV off, against 1.03 eV for predicting no change, but among the metal oxides alone it was hardly better than predicting no change. Barriers for electrons failed the same check (1.6 eV off, no better than no change), and oxynitrides, the interface's own dipole and the other properties are unchecked.", "properties": {"barrier for holes": {"bar": "missed, with an error in a change of 0.63 eV, where 0.5 was allowed and predicting no change gives 1.03", "least_change_taken_as_resolved": "0.65 eV"}}, "failed": {"barrier for electrons": "an error in a change of 1.63 eV, against a bar of 0.50 and 1.60 for predicting no change"}}, "known_limit": "Against 12 measured cases on GaN and SiC, ten of this method's conduction edges were within about 0.8 eV, as often high as low. MgO's was about 3 eV too low, and that of an oxide of Al and Ti 1.5 eV too high. So a change in the barrier for electrons between insulators was no better than predicting none.", "caveats": ["By our own rule, a cell is partly crystallised if its cations' strongest Bragg peak is over half a perfect crystal's. Glassy ones have 0.15 to 0.4 of it, and some lie between.", "The hybrid's gaps of these glasses can miss those of real films by about 2 eV either way. Silica's is 9.9 eV against a measured 8.9 (Afanas'ev and Stesmans, 2000), and MgO's barriers on GaN are 2.3 eV for holes and 0.1 for electrons, against a measured 1.2 and 2.8 (Supardan and colleagues, 2019)."], "quench_ps": 13.8, "partly_crystallised": false, "density_g_cm3": 4.933, "optical_permittivity_zz": 5.938, "gap_ev": {"r2scan": 2.265, "hse06": 3.167, "dielectric_dependent_pbe0": 3.274, "dielectric_dependent_pbe0_with_vibrations": 2.996}, "cations": {"Hf": {"anions_around": 6.375, "median_bond_angstrom": 2.107}, "Ti": {"anions_around": 5.452, "median_bond_angstrom": 1.969}}, "largest_force_left_ev_angstrom": 0.047, "structure_from_learned_potential": {"lattice_angstrom": [[10.973, 0.0, 0.0], [0.0, 10.973, 0.0], [0.0, 0.0, 10.973]], "sites_fractional": [["Ti", 0.5038, 0.5192, 0.588], ["Hf", 0.8414, 0.399, 0.2792], ["Ti", 0.84, 0.8919, 0.5084], ["O", 0.3445, 0.5858, 0.5533], ["Ti", 0.1435, 0.1187, 0.9221], ["O", 0.0595, 0.1441, 0.4769], ["Ti", 0.5852, 0.0968, 0.8606], ["Ti", 0.141, 0.7848, 0.2967], ["O", 0.5065, 0.9306, 0.4476], ["N", 0.2159, 0.1301, 0.0849], ["O", 0.8543, 0.5187, 0.4395], ["Ti", 0.8776, 0.1351, 0.0253], ["Ti", 0.4419, 0.0993, 0.4222], ["O", 0.2023, 0.3255, 0.2227], ["O", 0.4941, 0.9933, 0.9582], ["N", 0.7161, 0.8963, 0.9186], ["O", 0.7306, 0.7695, 0.3888], ["N", 0.0327, 0.1495, 0.738], ["Hf", 0.8022, 0.8512, 0.2298], ["Ti", 0.3049, 0.586, 0.3773], ["Hf", 0.1791, 0.321, 0.4171], ["Ti", 0.7669, 0.9369, 0.7457], ["O", 0.0831, 0.6512, 0.0184], ["O", 0.0029, 0.3141, 0.3311], ["Ti", 0.9598, 0.6248, 0.126], ["N", 0.2083, 0.9007, 0.1992], ["O", 0.4358, 0.6938, 0.3138], ["Ti", 0.8488, 0.1933, 0.7352], ["Ti", 0.0625, 0.2595, 0.1586], ["O", 0.1089, 0.8632, 0.6561], ["N", 0.9272, 0.7416, 0.5261], ["Ti", 0.6276, 0.267, 0.4954], ["N", 0.4813, 0.1825, 0.5677], ["N", 0.872, 0.0136, 0.6251], ["O", 0.088, 0.9187, 0.398], ["O", 0.2502, 0.0756, 0.6383], ["Ti", 0.3154, 0.972, 0.0822], ["O", 0.236, 0.2331, 0.8295], ["Ti", 0.0109, 0.5396, 0.5116], ["Ti", 0.156, 0.036, 0.3027], ["O", 0.5989, 0.9991, 0.7206], ["O", 0.3491, 0.4254, 0.3634], ["O", 0.2591, 0.7091, 0.81], ["N", 0.1101, 0.4566, 0.8598], ["Ti", 0.5408, 0.8376, 0.6583], ["Ti", 0.357, 0.2039, 0.6821], ["O", 0.6263, 0.85, 0.1857], ["N", 0.3475, 0.517, 0.9786], ["N", 0.7259, 0.8218, 0.6302], ["O", 0.6761, 0.3747, 0.2015], ["Ti", 0.9756, 0.4103, 0.9501], ["O", 0.4147, 0.0488, 0.188], ["O", 0.9966, 0.0155, 0.959], ["O", 0.5213, 0.7859, 0.8138], ["N", 0.4758, 0.2216, 0.8344], ["O", 0.2383, 0.6401, 0.2225], ["O", 0.9811, 0.7319, 0.2567], ["N", 0.3849, 0.8061, 0.0251], ["O", 0.5209, 0.5271, 0.1883], ["O", 0.8369, 0.9866, 0.3608], ["Ti", 0.5207, 0.3714, 0.279], ["O", 0.2471, 0.3153, 0.599], ["O", 0.4433, 0.3116, 0.1343], ["Ti", 0.7761, 0.4837, 0.7989], ["Ti", 0.0882, 0.0407, 0.62], ["Ti", 0.8783, 0.8833, 0.9668], ["N", 0.5543, 0.6952, 0.5376], ["O", 0.5829, 0.6726, 0.0262], ["O", 0.7286, 0.2433, 0.6359], ["O", 0.9888, 0.4502, 0.1338], ["O", 0.8564, 0.756, 0.0715], ["O", 0.8667, 0.5987, 0.701], ["Hf", 0.67, 0.5212, 0.0765], ["Ti", 0.5531, 0.7865, 0.3849], ["Ti", 0.3344, 0.2044, 0.1909], ["Ti", 0.9228, 0.1463, 0.373], ["O", 0.7887, 0.2531, 0.3961], ["N", 0.5764, 0.4276, 0.4633], ["O", 0.436, 0.4383, 0.7289], ["O", 0.1346, 0.5169, 0.405], ["N", 0.0173, 0.107, 0.2327], ["N", 0.8908, 0.3594, 0.7955], ["O", 0.2268, 0.7403, 0.4373], ["O", 0.8017, 0.5701, 0.1983], ["N", 0.0244, 0.2459, 0.9823], ["Ti", 0.4596, 0.3905, 0.8819], ["Hf", 0.2484, 0.7385, 0.6171], ["Hf", 0.3974, 0.6389, 0.1154], ["Ti", 0.205, 0.5827, 0.9179], ["N", 0.2814, 0.1542, 0.3647], ["O", 0.251, 0.9716, 0.902], ["O", 0.1001, 0.6204, 0.6439], ["O", 0.8343, 0.5306, 0.9561], ["N", 0.7699, 0.1314, 0.8775], ["O", 0.8603, 0.2551, 0.1416], ["Ti", 0.9824, 0.7408, 0.6827], ["Hf", 0.1045, 0.3236, 0.7259], ["N", 0.5411, 0.2105, 0.3455], ["O", 0.3705, 0.8653, 0.6663], ["Hf", 0.7479, 0.6418, 0.55], ["O", 0.9127, 0.8353, 0.8084], ["Ti", 0.5821, 0.8432, 0.0117], ["Ti", 0.3567, 0.8431, 0.86], ["O", 0.6572, 0.5285, 0.6752], ["O", 0.0286, 0.387, 0.5659], ["O", 0.6221, 0.4357, 0.9121], ["O", 0.8292, 0.9902, 0.1105]]}, "structure_after_r2scan": {"lattice_angstrom": [[10.974, 0.261, 0.383], [0.261, 11.125, -0.079], [0.383, -0.079, 10.939]], "sites_fractional": [["Ti", 0.508, 0.5212, 0.5947], ["Hf", 0.8454, 0.4093, 0.2921], ["Ti", 0.8626, 0.8874, 0.4908], ["O", 0.3498, 0.5931, 0.5527], ["Ti", 0.1484, 0.1051, 0.921], ["O", 0.026, 0.1359, 0.4675], ["Ti", 0.5834, 0.0968, 0.8846], ["Ti", 0.1367, 0.7933, 0.3077], ["O", 0.5044, 0.9272, 0.4319], ["N", 0.2294, 0.1338, 0.0627], ["O", 0.8599, 0.5238, 0.4425], ["Ti", 0.8799, 0.1401, 0.0273], ["Ti", 0.4528, 0.0953, 0.3878], ["O", 0.2044, 0.3343, 0.205], ["O", 0.4834, 0.9939, 0.9771], ["N", 0.7053, 0.9077, 0.9261], ["O", 0.7421, 0.779, 0.3912], ["N", 0.0124, 0.15, 0.7221], ["Hf", 0.801, 0.8577, 0.2278], ["Ti", 0.3156, 0.5988, 0.3809], ["Hf", 0.1837, 0.3438, 0.4027], ["Ti", 0.7604, 0.9355, 0.7411], ["O", 0.0869, 0.6247, 0.0134], ["O", 0.0096, 0.3254, 0.3305], ["Ti", 0.9534, 0.6287, 0.1249], ["N", 0.2103, 0.9159, 0.2303], ["O", 0.4499, 0.6849, 0.3159], ["Ti", 0.8364, 0.2057, 0.7452], ["Ti", 0.0658, 0.2584, 0.1581], ["O", 0.1012, 0.8635, 0.6647], ["N", 0.9377, 0.7287, 0.5226], ["Ti", 0.6178, 0.2552, 0.5026], ["N", 0.4705, 0.1557, 0.5524], ["N", 0.8707, 0.9999, 0.6164], ["O", 0.0491, 0.9125, 0.4209], ["O", 0.2239, 0.0419, 0.5569], ["Ti", 0.3172, 0.9714, 0.0917], ["O", 0.234, 0.1855, 0.7896], ["Ti", 0.0153, 0.5531, 0.5146], ["Ti", 0.1532, 0.0464, 0.3513], ["O", 0.5941, 0.0018, 0.7333], ["O", 0.3489, 0.4336, 0.3564], ["O", 0.2625, 0.7016, 0.8115], ["N", 0.1229, 0.4361, 0.8506], ["Ti", 0.5422, 0.8428, 0.6644], ["Ti", 0.3162, 0.1521, 0.629], ["O", 0.6271, 0.852, 0.1931], ["N", 0.3492, 0.5142, 0.9788], ["N", 0.7291, 0.8231, 0.6313], ["O", 0.6892, 0.3853, 0.2068], ["Ti", 0.9808, 0.4127, 0.9477], ["O", 0.4112, 0.0477, 0.1983], ["O", 0.9968, 0.0172, 0.9573], ["O", 0.5237, 0.7833, 0.8161], ["N", 0.4923, 0.2336, 0.8787], ["O", 0.2445, 0.6559, 0.2286], ["O", 0.9826, 0.741, 0.2454], ["N", 0.3828, 0.8056, 0.0346], ["O", 0.512, 0.5096, 0.1747], ["O", 0.832, 0.994, 0.3554], ["Ti", 0.5264, 0.3658, 0.2802], ["O", 0.2406, 0.2941, 0.5789], ["O", 0.4598, 0.2935, 0.1477], ["Ti", 0.7782, 0.494, 0.7994], ["Ti", 0.0496, 0.0299, 0.6072], ["Ti", 0.8689, 0.8963, 0.9658], ["N", 0.5601, 0.7005, 0.5412], ["O", 0.5841, 0.6769, 0.0396], ["O", 0.7152, 0.2329, 0.6456], ["O", 0.9745, 0.445, 0.1307], ["O", 0.8634, 0.7651, 0.063], ["O", 0.8651, 0.6096, 0.7092], ["Hf", 0.6767, 0.5259, 0.0817], ["Ti", 0.5611, 0.7832, 0.3831], ["Ti", 0.3291, 0.2078, 0.1804], ["Ti", 0.9074, 0.151, 0.3489], ["O", 0.7882, 0.2687, 0.4075], ["N", 0.563, 0.4132, 0.4695], ["O", 0.4454, 0.4445, 0.7318], ["O", 0.1383, 0.5356, 0.4007], ["N", 0.0523, 0.1105, 0.2385], ["N", 0.8931, 0.3644, 0.7921], ["O", 0.2291, 0.7525, 0.4435], ["O", 0.7981, 0.5855, 0.2038], ["N", 0.0198, 0.2448, 0.9821], ["Ti", 0.4757, 0.3978, 0.8855], ["Hf", 0.2501, 0.749, 0.6228], ["Hf", 0.397, 0.6345, 0.1116], ["Ti", 0.2111, 0.5645, 0.9046], ["N", 0.2831, 0.172, 0.3558], ["O", 0.2459, 0.9554, 0.9092], ["O", 0.1046, 0.6264, 0.6504], ["O", 0.8408, 0.5363, 0.9572], ["N", 0.7693, 0.1407, 0.8958], ["O", 0.8738, 0.2321, 0.1808], ["Ti", 0.9799, 0.7435, 0.6827], ["Hf", 0.0973, 0.3124, 0.7138], ["N", 0.567, 0.2029, 0.3415], ["O", 0.3689, 0.8697, 0.6783], ["Hf", 0.7519, 0.6488, 0.5545], ["O", 0.9042, 0.8438, 0.8078], ["Ti", 0.5766, 0.8478, 0.0233], ["Ti", 0.3537, 0.8265, 0.8683], ["O", 0.667, 0.5263, 0.6692], ["O", 0.0409, 0.398, 0.5624], ["O", 0.6352, 0.4494, 0.9136], ["O", 0.827, 0.9981, 0.1134]]}, "run_times": ["r²SCAN and HSE06 on the channel's crystal in our DFT code (4 atoms): 11 s on 16 vCPUs (Intel Xeon).", "melt and quench of the insulator on the channel with PET-MAD, 10 runs (288 atoms): 528 to 2,884 s each on 16 vCPUs (AMD EPYC, Intel Xeon).", "r²SCAN relaxation of the stack in our DFT code, 10 runs (378 atoms): 586 to 856 s each on 16 vCPUs (Intel Xeon).", "melt, quench and vibrations of the glass with PET-MAD, on its energy's gradient, 6 runs (107 atoms): 3,685 to 4,934 s each on 4 vCPUs (AMD EPYC).", "r²SCAN relaxation of the glass in our DFT code, 5 runs (107 atoms): 174 to 924 s each on 16 vCPUs (AMD EPYC, Intel Xeon).", "levels of the glass in our DFT code, once with HSE06 and twice with dielectric-dependent PBE0, 5 runs (107 atoms): 332 to 350 s each on 16 vCPUs (AMD EPYC).", "r²SCAN relaxation of the glass in our DFT code, with no result: 297 s on 16 vCPUs (AMD EPYC)."]}